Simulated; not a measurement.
{"formula": "Pd3Si0.25P0.75", "space_group": "Pnma", "property": "random alloy", "of": {"alloy": "Pd3Si1-xPx", "x": 0.75}, "method": {"name": "r²SCAN on a special quasirandom cell of 64 atoms, at 0 K and without the entropy of mixing", "program": "The DFT code, and icet 4.0 for the arrangement", "known_error": "We have no test on such alloys, and in our tests on eight alloys of two metals, the mixing energy missed the measured or fitted one by 17 meV per atom on average, and by 48 in Cu–Au."}, "notes": ["Neither end member was found to have moments, and the cell was calculated without spin.", "The cell holds only 4 Si atoms, so it is a rough stand-in for a random alloy.", "The distances are means over each shared site's 8 nearest atoms."], "values": {"mixing_energy_meV_per_atom": -1.3, "interaction_parameter_eV_per_shared_site": -0.027, "formation_energy_eV_per_atom": -0.535, "density_g_per_cm3": 9.92, "volume_Å3_per_atom": 14.63, "volume_above_vegards_law_percent": 0.1, "mean_nearest_neighbour_distances_Å": {"Pd–Si": 2.43, "Pd–P": 2.42}}, "structure": {"cell": {"a": 5.965, "b": 7.496, "c": 5.234}, "sites": [["Pd", "4c", 0.0212, 0.25, 0.1235], ["Pd", "8d", 0.174, 0.0616, 0.6662], [{"Si": 0.25, "P": 0.75}, "4c", 0.3831, 0.25, 0.961]], "relaxed_in": "r²SCAN", "starting_structure": "one between the relaxed Pd3Si and Pd3P, both begun in the structure of Pd3Si, which is a calculated one from the Materials Project"}, "ground_state": {"method": "r²SCAN", "program": "dft", "energy_above_hull_meV_per_atom": 0}, "notes_on_the_results": {"notes": ["The mixing energy takes the end members on the cell's own k-points, and would be −1.1 meV per atom with them on their usual meshes. In our tests on small cells of metals, the k-points left errors of up to 4 meV per atom in the mixing energy.", "The structure is the supercell's average, in Pd3Si's symmetry, and the atoms lie up to 0.08 Å from its sites. A learned potential took the relaxation's first steps, and DFT finished it.", "The formation energy is relative to fcc Pd (ferromagnetic in r²SCAN, unlike the real metal; the moments lower that metal by about 10 meV per Pd atom), black P (measured enthalpies usually start from red P or else from white P, which lies higher) and diamond Si."]}, "run_times": {"this_property": ["r²SCAN single point, 3 runs (16 atoms): from 14 s (144 k-points, light settings) to 21 s (54 k-points, spin-polarised) on 4 vCPUs (AMD EPYC), summing to 54 s.", "r²SCAN single point, 3 runs (16 atoms): from 10 s to 10 s (both of those: 144 k-points, spin-polarised, light settings) on 16 vCPUs (AMD EPYC), summing to 30 s.", "r²SCAN relaxation, 3 runs (16 atoms): from 7 s (180 k-points, 2 steps) to 17 s (180 k-points, 7 steps) on 16 vCPUs (AMD EPYC), summing to 33 s.", "r²SCAN single point with band energies (16 atoms, 200 k-points, bands at 180 k-points): 17 s on 16 vCPUs (Intel Xeon).", "The learned potential PET-MAD, first guess at the structure, which DFT may not use (16 atoms): 10 s on 4 vCPUs (AMD EPYC).", "r²SCAN single point, 3 runs (16 atoms): from 23 s (144 k-points, light settings) to 37 s (54 k-points, spin-polarised) on 4 vCPUs (Intel Xeon), summing to 96 s.", "r²SCAN single point, 6 runs: from 8 s (16 atoms, 420 k-points) to 8.7 min (64 atoms, 120 k-points) on 16 vCPUs, summing to 11 min.", "r²SCAN relaxation, 4 runs: from 14 s (16 atoms, 72 k-points, 6 steps) to 2.7 min (64 atoms, 60 k-points, 6 steps) on 16 vCPUs, summing to 4.0 min.", "r²SCAN single point with band energies (16 atoms, 200 k-points, bands at 180 k-points): 25 s on 16 vCPUs (Intel Xeon).", "The learned potential PET-MAD, relaxations of the shaken end members, with the choice of their supercell (64 atoms): 56 s on 4 vCPUs (AMD EPYC).", "icet and the learned potential PET-MAD, search for a special quasirandom structure, and its relaxation to start DFT from (64 atoms): 52 s on 4 vCPUs (AMD EPYC).", "Together these used 4.7 vCPU-hours.", "Its runs, timed or not, include those on its pure end members."]}}